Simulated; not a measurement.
{"formula": "Zr2Ti5Co2Ni", "space_group": "P4/mbm", "property": "electric field gradients and quadrupole couplings", "method": {"name": "r²SCAN", "program": "our DFT code", "known_error": "In our tests on 74 crystals, none a known magnet or with a U, 83 quadrupole couplings lay typically 10% from the measured ones, but small ones can be far off, and in four salts with nearly degenerate d orbitals Fe's Mössbauer splittings were mostly 1.6 to 3 times too large."}, "notes": ["The gradients are for atoms at rest. Vzz is the tensor's principal value of largest size. A coupling is the size of eQVzz/h, for the isotope's tabulated quadrupole moment Q (Stone, IAEA, INDC(NDS)-0833, 2021). A site's number counts its element's sites in the structure's order.", "The gradient at Ni is less sure than the known error says. In our repeats of gradients over 0.3 × 10²¹ V/m² that passed our other checks, our DFT code's and VASP's sizes differed by over a quarter at 17 of 48 sites of Ni and 12 of 44 of Ir, against 4% of all others.", "The gradients are those of the magnetic state, whose order, uneven filling of the orbitals or slight distortion can give a site a gradient or an asymmetry that the structure's symmetry forbids. Where it makes a site's atoms differ, the largest is given. An NQR line leaves out the hyperfine field of that order, which would split it.", "The remaining notes are on the crystal's structure and ground state.", "r²SCAN puts the magnetic metals Cr, Fe and Co too low in energy beside many of their compounds, so one that has been made can seem unstable, most of all where that element is among its competing phases."], "caution": "Some of these results are doubtful; see the notes after them.", "structure": {"cell": {"a": 10.338, "c": 3.018}, "sites": [["Zr", "4g", 0.1777, 0.6777, 0], ["Ti", "2c", 0, 0.5, 0.5], ["Ti", "8j", 0.0563, 0.1995, 0.5], ["Co", "4g", 0.3696, 0.8696, 0], ["Ni", "2a", 0, 0, 0]], "relaxed_in": "r²SCAN", "starting_structure": "a calculated one from the Alexandria database"}, "values": {"sites": {"Zr": {"Vzz_1e21_V_per_m2": 5.1, "asymmetry": 0.94, "isotope": "91Zr", "quadrupole_coupling_size_MHz": 21.7, "highest_NQR_line_MHz": 5.79}, "Ti1": {"Vzz_1e21_V_per_m2": -3.36, "asymmetry": 0.81, "isotope": "49Ti", "quadrupole_coupling_size_MHz": 20.1, "highest_NQR_line_MHz": 4.0}, "Ti2": {"Vzz_1e21_V_per_m2": -1.49, "asymmetry": 0.91, "isotope": "49Ti", "quadrupole_coupling_size_MHz": 8.91, "highest_NQR_line_MHz": 1.74}, "Co": {"Vzz_1e21_V_per_m2": 7.06, "asymmetry": 0.22, "Vzz_axis": "along c", "isotope": "59Co", "quadrupole_coupling_size_MHz": 71.7, "highest_NQR_line_MHz": 15.3}, "Ni": {"Vzz_1e21_V_per_m2": -0.33, "asymmetry": 0.0, "isotope": "61Ni", "quadrupole_coupling_size_MHz": 1.28, "highest_NQR_line_MHz": 0.641}}}, "ground_state": {"method": "r²SCAN", "program": "our DFT code", "energy_above_hull_meV_per_atom": 55, "magnetic_order": "ferrimagnetic", "kind_of_order_is_decided_in_this_method": false}, "notes_on_the_results": {"notes": ["By Löwdin's projections, Co's d orbitals hold 7.91 electrons, and dxy + dx²−y² − (dxz + dyz)/2 − dz² is +0.02, with z along the axis of Vzz. These counts move charge from anions to cations, so they compare only between sites with like neighbours, and to about 0.03 electron. A positive imbalance makes Vzz more positive, but uneven p orbitals, which aren't counted, often outweigh it.", "At Zr, Ti1, Ti2 and Ni, a coarser mesh of k-points may change the gradient by up to a quarter, or by 0.04 × 10²¹ V/m² where it is small.", "Where the asymmetry is near 1, Vzz's sign and axis say little.", "The remaining notes are on the crystal's structure and ground state.", "The magnetic order is undecided, since the lowest states are too close to rank with confidence. DFT often gives a metal weak moments that the real one lacks, so this one's may not be real."]}, "run_times": {"this_property": ["Our DFT code, r²SCAN single point with electric field gradients, 2 runs (20 atoms, spin-polarised): 2.8 min (288 k-points) and 4.6 min (600 k-points) on 16 vCPUs (Intel Xeon).", "Our DFT code, r²SCAN single point (20 atoms, 288 k-points, spin-polarised): 71 s on 16 vCPUs (AMD EPYC).", "Together these used 2.3 vCPU-hours."]}}